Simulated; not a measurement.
{"formula": "LuTaO4", "space_group": "I4_1/a", "property": "quasiparticle band gap", "method": {"name": "G₀W₀ from r²SCAN with the DFT code's correction for the incomplete basis and the self-energy's off-diagonal terms, without phonons or spin–orbit coupling, but for the values that name the coupling", "program": "The DFT code, with the basis correction and the off-diagonal terms from", "known_error": "In our tests on 3 compounds of Lu, G₀W₀ from r²SCAN with the basis correction and the self-energy's diagonal alone was 0.5 eV (8%) wider than the one measured band gap, of 5.79 eV. It lay from 0 to 0.12 eV below the 2 measured optical gaps, which excitons can lower, and differed from them by 4% in the median. Spin–orbit coupling was included in 2 of those tests. This record also has the off-diagonal terms, which usually narrow the gaps of Lu's oxides. With them and with spin–orbit coupling, in one compound of Lu, G₀W₀ from r²SCAN was 0.1 eV (1%) wider than the one measured band gap, of 5.79 eV."}, "notes": ["For the gap with spin–orbit coupling, each band edge is moved as the coupling moves it in r²SCAN.", "r²SCAN puts lutetium's filled 4f level too high, so the change that the coupling makes there may be far too large.", "Excitons absorb light below this gap: by some tens of meV in a covalent semiconductor, by up to several tenths of an eV in an oxide, and by 1 to 4 eV where molecular ions or separate groups, such as NO₂⁻ or VO₄³⁻, hold them.", "Coordinates of k are in the reciprocal axes of the conventional cell."], "caution": "Some of these results are doubtful; see the notes after them.", "structure": {"origin_choice": 2, "cell": {"a": 5.134, "c": 10.794}, "sites": [["Lu", "4a", 0, 0.25, 0.125], ["Ta", "4b", 0, 0.25, 0.625], ["O", "16f", 0.1848, 0.0007, 0.2834]], "relaxed_in": "r²SCAN", "starting_structure": "a guess, made by putting other elements into another crystal's structure, and relaxing or resizing it with learned potentials"}, "values": {"band_gap_eV": 6.55, "gap_type": "indirect", "valence_top_at": "zone-boundary point k = (0, 0, 1)", "conduction_bottom_at": "Γ", "least_direct_gap_eV": 6.65, "least_direct_gap_at": "Γ", "numerical_error_eV": 0.25, "quasiparticle_weight_at_valence_top": 0.78, "quasiparticle_weight_at_conduction_bottom": 0.81, "gap_between_the_same_states_in_r²SCAN_eV": 4.89, "gap_between_the_same_states_with_bare_exchange_eV": 15.8, "band_gap_with_spin_orbit_eV": 6.51, "least_direct_gap_with_spin_orbit_eV": 6.6}, "ground_state": {"method": "r²SCAN", "program": "dft", "energy_above_hull_meV_per_atom": 14, "band_gap_eV": 4.88, "band_gap_with_spin_orbit_eV": 4.83, "magnetic_order": "none"}, "notes_on_the_results": {"notes": ["In r²SCAN the conduction-band bottom is at a point near k = (0.55, 0.42, 0.07), where G₀W₀'s band is too near its own bottom to tell which is lower.", "On 32 k-points, with the screening and the empty bands cut off at 100 eV, G₀W₀'s gap is an unconverged 6.43 eV between the two states that form the edges with the basis correction, but before the bands mix. Extrapolating the mesh, from 16 and 32 points, changes that by −0.01 eV. The DFT code's own correction for the incomplete basis, taken from two further runs on that finer mesh, one without it and one with it and with the program's own choice of bands and screening cutoff, changes it by +0.20 eV. The self-energy's off-diagonal terms, which let the bands mix, are from one more run on that mesh, and change the gap by −0.08 eV. The numerical error is about ±0.25 eV, mostly from the basis. The basis's share of that error isn't measured for this crystal, but is taken as 40% of the correction, and at least 0.25 eV. That of the mixing isn't estimated, and is left out.", "Where r²SCAN mixes Lu's filled 4f levels into the valence top, the off-diagonal terms can undo part of that and raise the top, though no second code has checked by how much.", "The weights Z, the gaps between the same states and any remark on the bands' order are for the states before they mix.", "The compact f levels of Lu converge very slowly with the basis in GW, so where they form a band edge, the gap rests on the DFT code's correction for that basis, and may be off by a few tenths of an eV. Its accuracy isn't established for Lu, where the error may be larger.", "The quasiparticle equation is linearised, but for the off-diagonal terms' effect, which is the difference between its roots with and without them. The weights Z are from the runs without the basis correction.", "The DFT code gives the quasiparticle levels and their correction for the basis, and our own scripts extrapolate them in k-points and interpolate them onto a denser mesh of k-points.", "The remaining notes are on the crystal's structure and ground state.", "The crystal lies 14 meV per atom above another structure of this formula, one from the Materials Project in space group P2/c."]}, "run_times": {"this_property": ["G₀W₀@r²SCAN quasiparticle energies with their ground state, 2 runs (12 atoms, 385 bands, 100 eV screening cutoff): 18 s (16 k-points) and 45 s (32 k-points) on 4 vCPUs (AMD EPYC).", "r²SCAN single point with band energies, 2 runs (12 atoms, 75 k-points): 6 s (bands at 5 k-points) and 6 s (bands at 2 k-points) on 4 vCPUs (AMD EPYC).", "G₀W₀@r²SCAN quasiparticle energies without the basis correction, with their ground state (12 atoms, 32 k-points, 385 bands, 100 eV screening cutoff): 73 s on 4 vCPUs (Intel Xeon).", "G₀W₀@r²SCAN quasiparticle energies with the basis correction, with their ground state (12 atoms, 32 k-points, 304 bands, 101 eV screening cutoff): 77 s on 4 vCPUs (Intel Xeon).", "G₀W₀@r²SCAN quasiparticle energies with the basis correction and off-diagonal terms, with their ground state (12 atoms, 32 k-points, 304 bands, 101 eV screening cutoff): 67 s on 4 vCPUs (Intel Xeon).", "r²SCAN+SOC single point with band energies (12 atoms, 75 k-points, with a search for the band edges over many further k-points): 11 s on 16 vCPUs (AMD EPYC).", "Together these used 22 vCPU-minutes."]}}